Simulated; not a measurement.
{"series": "CC(O)CHC(C)O* → CC(O)CHCO* + C*, on the clean faces of conductors", "what_changes": "the face", "about": "These values are gathered from the members' own records, and the series may have further members that aren't given here. A pair of members is compared in the methods that have both. The methods disagree on it if two put it in opposite orders, each by more than any stated margin, and it's otherwise too close to tell if one is within that margin. Signs are counted likewise. A percentage is null where the mean size is within the margin. Agreement between methods doesn't show that they're right.", "quantities": [{"quantity": "the reaction's energy, in eV", "methods_and_checks": ["Plane-wave PAW DFT. rev-vdW-DF2 made the structures and vibrations, from starts that learned potentials proposed, and r²SCAN+rVV10, optB88-vdW and RPBE are single points on those structures. optB88-vdW is close kin to rev-vdW-DF2, so their agreement shows little, and RPBE has no dispersion, so it binds large fragments too weakly. A star marks what is adsorbed. Each fragment is alone in its cell on a clean face, where a film that grows is crowded and rough. Energies are electronic, with no zero-point energy unless they say so. Against 9 binding energies of H, O and small molecules on Ru, Rh and Ir, derived from measurements, the mean absolute error was 0.33 eV (29% of the mean size) in rev-vdW-DF2, 0.49 (43%) in r²SCAN+rVV10, 0.33 (29%) in optB88-vdW and 0.29 (25%) in RPBE. In rev-vdW-DF2, all of them were too strong. RPBE's error is mostly that of NH₃ and two alkanes, which it binds too weakly or not at all. In rev-vdW-DF2, 7 differences between them of over 0.2 eV (0.61 on average) were 25% off, and 100% had the right sign. So rev-vdW-DF2 missed our pass mark (0.2 eV and 25%, with differences under 50% off and 85% right in sign). Trends between faces are barely tested. No measured case had a halogen, a precursor or a large ligand, or was on Mo or a compound."], "members": [{"member": "Mo(111)", "rev-vdW-DF2": -0.14, "r²SCAN+rVV10": -0.16, "optB88-vdW": -0.19, "RPBE": -0.33}, {"member": "Rh(211)", "rev-vdW-DF2": -0.02, "r²SCAN+rVV10": -0.12, "optB88-vdW": -0.05, "RPBE": -0.14}], "agreement": {"margin": 0.05, "all methods but RPBE": {"on_each_member's_sign": {"agree": 1, "disagree": 0, "too_close_to_tell": 1}, "on_each_pair's_order": {"agree": 0, "disagree": 0, "too_close_to_tell": 1}}, "all methods": {"on_each_member's_sign": {"agree": 1, "disagree": 0, "too_close_to_tell": 1}, "on_each_pair's_order": {"agree": 0, "disagree": 0, "too_close_to_tell": 1}}, "r²SCAN+rVV10 against rev-vdW-DF2": {"on_each_member's_sign": {"agree": 1, "disagree": 0, "too_close_to_tell": 1}, "on_each_pair's_order": {"agree": 0, "disagree": 0, "too_close_to_tell": 1}, "mean_difference": -0.06, "mean_absolute_difference_as_percent_of_the_mean_size": 75.0, "mean_absolute_difference_in_changes_between_members_as_percent_of_their_mean_size": 66.7}, "optB88-vdW against rev-vdW-DF2": {"on_each_member's_sign": {"agree": 1, "disagree": 0, "too_close_to_tell": 1}, "on_each_pair's_order": {"agree": 1, "disagree": 0}, "mean_difference": -0.04, "mean_absolute_difference_as_percent_of_the_mean_size": 50.0, "mean_absolute_difference_in_changes_between_members_as_percent_of_their_mean_size": 16.7}, "RPBE against rev-vdW-DF2": {"on_each_member's_sign": {"agree": 1, "disagree": 0, "too_close_to_tell": 1}, "on_each_pair's_order": {"agree": 1, "disagree": 0}, "mean_difference": -0.155, "mean_absolute_difference_as_percent_of_the_mean_size": 193.8, "mean_absolute_difference_in_changes_between_members_as_percent_of_their_mean_size": 58.3}}}, {"quantity": "the barrier, as the rise from the reactants to the highest of them, the top and the products, in eV", "methods_and_checks": ["Plane-wave PAW DFT. rev-vdW-DF2 made the structures and vibrations, from starts that learned potentials proposed, and r²SCAN+rVV10, optB88-vdW and RPBE are single points on those structures. optB88-vdW is close kin to rev-vdW-DF2, so their agreement shows little, and RPBE has no dispersion, so it binds large fragments too weakly. A star marks what is adsorbed. Each fragment is alone in its cell on a clean face, where a film that grows is crowded and rough. Energies are electronic, with no zero-point energy unless they say so. Against 15 barriers of small molecules on Ru, Rh, Ir and NiAl, derived from measurements (three are those of functionals that match molecular beams, one of them RPBE), the mean absolute error was 0.41 eV (46% of the mean size) in rev-vdW-DF2, 0.50 (55%) in r²SCAN+rVV10, 0.35 (39%) in optB88-vdW and 0.16 (18%) in RPBE. On average rev-vdW-DF2 put the 7 from the gas 0.56 eV (77%) too low, the 5 splittings on the surface 0.29 eV (31%) too low and the 3 recombinations 0.28 eV (22%) too high. In rev-vdW-DF2, 29 differences between them of over 0.2 eV (0.87 on average) were 58% off, and 86% had the right sign. So rev-vdW-DF2 missed our pass mark (0.2 eV and 25%, with differences under 50% off and 85% right in sign). RPBE met it. Trends between faces are barely tested. No measured case had a halogen, a precursor or a large ligand, or was on Mo or a silicide."], "members": [{"member": "Mo(111)", "rev-vdW-DF2": 0.93, "r²SCAN+rVV10": 0.97, "optB88-vdW": 1.03, "RPBE": 0.82}, {"member": "Rh(211)", "rev-vdW-DF2": 1.52, "r²SCAN+rVV10": 1.69, "optB88-vdW": 1.46, "RPBE": 1.2}], "agreement": {"margin": 0.05, "all methods but RPBE": {"on_each_member's_sign": {"agree": 2, "disagree": 0}, "on_each_pair's_order": {"agree": 1, "disagree": 0}}, "all methods": {"on_each_member's_sign": {"agree": 2, "disagree": 0}, "on_each_pair's_order": {"agree": 1, "disagree": 0}}, "r²SCAN+rVV10 against rev-vdW-DF2": {"on_each_member's_sign": {"agree": 2, "disagree": 0}, "on_each_pair's_order": {"agree": 1, "disagree": 0}, "mean_difference": 0.105, "mean_absolute_difference_as_percent_of_the_mean_size": 8.6, "mean_absolute_difference_in_changes_between_members_as_percent_of_their_mean_size": 22.0}, "optB88-vdW against rev-vdW-DF2": {"on_each_member's_sign": {"agree": 2, "disagree": 0}, "on_each_pair's_order": {"agree": 1, "disagree": 0}, "mean_difference": 0.02, "mean_absolute_difference_as_percent_of_the_mean_size": 6.5, "mean_absolute_difference_in_changes_between_members_as_percent_of_their_mean_size": 27.1}, "RPBE against rev-vdW-DF2": {"on_each_member's_sign": {"agree": 2, "disagree": 0}, "on_each_pair's_order": {"agree": 1, "disagree": 0}, "mean_difference": -0.215, "mean_absolute_difference_as_percent_of_the_mean_size": 17.6, "mean_absolute_difference_in_changes_between_members_as_percent_of_their_mean_size": 35.6}}}]}